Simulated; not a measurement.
{"formula": "Rb2CrBrCl3", "space_group": "Aea2", "property": "magnetocrystalline anisotropy and orbital moments", "method": {"name": "r²SCAN with spin–orbit coupling, in the projected form, by second variation, without the spins' canting", "program": "dft", "known_error": "Our tests hardly cover such a crystal, and so don't give its error. r²SCAN has no unique form for spins that can tilt. On 60 random magnets with small cells, in the DFT code but with older PAW data and coarser k-meshes, the spin–orbit part in its multicollinear form, which we trust less, differed from the projected form's by a median of 21%, and had the other sign for 6."}, "notes": ["These values belong to the calculated collinear order, which may well not be the real one, and another order would have others.", "The anisotropy is for 0 K, and includes the dipolar energy. We haven't tested the orbital moments against measurements.", "The remaining notes are on the crystal's structure and ground state.", "In our tests on five chlorides and bromides, the gap in r²SCAN with a U was up to 1.5 eV too narrow.", "r²SCAN+U+rVV10 can choose the wrong magnetic order, or give one to a crystal that really has none."], "caution": "Some of these results are doubtful; see the notes after them.", "structure": {"cell": {"a": 7.157, "b": 7.157, "c": 16.132}, "sites": [["Rb", "4a", 0, 0, 0], ["Rb", "4a", 0, 0, 0.2749], ["Cr", "4a", 0, 0, 0.6317], ["Br", "4a", 0, 0, 0.7937], ["Cl", "4a", 0, 0, 0.4808], ["Cl", "8b", 0.2358, 0.2358, 0.6339]], "relaxed_in": "r²SCAN+U+rVV10 (U = 1 eV on Cr)", "starting_structure": "a calculated one from the Materials Project"}, "values": {"anisotropy_constant_MJ_per_m3": -0.12, "anisotropy_energy_meV_per_magnetic_atom": -0.15, "easy_plane_at_right_angles_to": "c", "direction_is_clear_of_the_known_error": null, "field_that_turns_it_out_of_the_plane_T": 1.3, "spin_magnetisation_T": 0.23, "orbital_moments_μB": {"spins along c": {"Cr": -0.011, "Br": -0.001}, "spins along a": {"Cr": -0.013, "Br": 0.003}}}, "measured": ["Measured on Rb2CrCl3Br (phase not stated): saturation magnetisation 0.225 T."], "ground_state": {"method": "r²SCAN+U+rVV10", "program": "dft", "energy_above_hull_meV_per_atom": 2, "magnetic_order": "ferromagnetic", "kind_of_order_is_decided_in_this_method": false}, "notes_on_the_results": {"notes": ["These values may be far off, even in sign, since it is an insulator whose Cr has 4 of one spin's d orbitals, and none of the other's, over 80% full.", "Spin–orbit coupling is added to the collinear state by second variation. In r²SCAN the spin moments within atomic spheres are Cr 3.45 μB. This calculation leaves out the U, so its moments and gap differ from the ground state's. Without spin–orbit coupling, and on a rough k-mesh, the gap is about 1.0 eV.", "The spins come out lying in the plane at right angles to c. Along c they cost 0.154 meV per magnetic atom more, so K = −0.119 MJ/m³. In our tests on insulators semilocal functionals have missed by as much as this K, so which direction is easiest is in some doubt.", "In meV per magnetic atom, the energy along a less that along c is made of −0.131 from spin–orbit coupling in second variation and −0.023 from the dipolar fields between the atoms (without a sample's shape). Half the change in each element's spin–orbit energy is Rb +0.000, Cr −0.123, Br −0.014, Cl +0.006. That splits what two elements cause together equally between them, and would add up to the first part if second order were exact.", "Orbital moments are means over a site's atoms, projected on orthogonalised (Löwdin) atomic orbitals, in second variation, and positive where parallel to the atom's spin.", "It counts as an easy plane, so no magnetic hardness is given.", "The dipolar part is summed over the spin density of the run without spin–orbit coupling. It leaves out each atom's field on itself, taking an atom to be all the points that lie nearest to it. With touching spheres as the atoms, it would be −0.025 meV per magnetic atom, in place of −0.023.", "In its projected form, r²SCAN sees the spin density only along the direction that is being tested, so a tilt of the spins away from that direction has no exchange field. Symmetry lets the spins cant when they lie along some of these directions. The projected form leaves out the energy of that canting, which can exceed the whole anisotropy, and reverse its sign. Second variation in the multicollinear form, which includes canting but can also give an ion a false anisotropy, above all one of spin ½, would make the whole energy along a less that along c −0.145 meV per magnetic atom, in place of −0.154.", "The finest k-mesh has 288 points, with a smearing of 0.05 eV. The directions are compared by their free energies at that smearing. The PAW data and the cutoff, of 528 eV, are the defaults of the DFT code.", "The remaining notes are on the crystal's structure and ground state.", "The magnetic order is undecided, since the lowest states are too close to rank with confidence.", "The gap depends on the order: in r²SCAN+U+rVV10 and on the same k-points, another state, with opposed spins and no net moment, has a gap that is 0.05 eV wider."]}, "run_times": {"this_property": ["r²SCAN single point (14 atoms, 36 k-points, spin-polarised): 34 s on 4 vCPUs (Intel Xeon).", "NumPy and SciPy, dipolar sum over the spin density: 16 s on 4 vCPUs (Intel Xeon).", "r²SCAN single point with force-theorem magnetic anisotropy, continued from the converged state, 3 runs (14 atoms, 36 k-points, spin-polarised): from 79 s to 4.2 min (288-point k-mesh for the non-self-consistent bands) on 4 vCPUs (Intel Xeon), summing to 9.1 min.", "Together these used 40 vCPU-minutes."]}}